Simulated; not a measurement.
{"formula": "Ag2HgGeTe2S2", "space_group": "C2", "property": "spin–orbit splittings at the band edges", "method": {"name": "r²SCAN with spin–orbit coupling", "program": "dft", "known_error": "In our tests on 11 semiconductors with no atom heavier than tellurium, r²SCAN's split-off energies were typically 5% under the measured ones (in Carrier and Wei, arXiv:cond-mat/0403409), while its gaps are usually too narrow, and its spin splittings have had only one test against measurement (Sakano et al., arXiv:1205.3005)."}, "notes": ["The bands, and so the gap, were made self-consistent with spin–orbit coupling, with no atom moved.", "Coordinates of k are in the reciprocal axes of the conventional cell.", "The remaining notes are on the crystal's structure and ground state.", "The ground state's two gaps alone don't show whether spin–orbit coupling has inverted the bands.", "r²SCAN+rVV10 puts Cu's and Ag's filled d levels too high, so such a compound's gap is typically 0.6 to 1.1 eV too narrow, and can close.", "With spin–orbit coupling a gap in r²SCAN+rVV10 is usually too narrow, unless the bands are inverted, so it needn't be nearer the real one than the gap without."], "caution": "Some of these results are doubtful; see the notes after them.", "values": {"r²SCAN_gap_without_the_coupling_eV": 0.43, "r²SCAN_gap_with_the_coupling_eV": 0.32, "valence_top_at": "near k = (0.17, 0, −0.04)", "conduction_bottom_at": "near k = (0.01, 0, 0.01)", "valence_spin_splitting_meV": 81, "conduction_spin_splitting_meV": 33, "conduction_spin_splitting_coefficient_α_eV_Å": 1.2}, "structure": {"cell": {"a": 13.286, "b": 5.929, "c": 5.912, "beta": 114.69}, "sites": [["Ag", "4c", 0.245, 0, 0.3191], ["Hg", "2a", 0, 0.4226, 0], ["Ge", "2b", 0, 0.9197, 0.5], ["Te", "4c", 0.139, 0.1829, 0.8427], ["S", "4c", 0.1063, 0.7268, 0.3582]], "relaxed_in": "r²SCAN+rVV10", "starting_structure": "a calculated one from the Open Quantum Materials Database"}, "ground_state": {"method": "r²SCAN+rVV10", "program": "dft", "energy_above_hull_meV_per_atom": 47, "magnetic_order": "none"}, "notes_on_the_results": {"notes": ["In so narrow a gap the coupling may have inverted the bands, which this calculation doesn't check.", "r²SCAN's gap with the coupling, 0.32 eV, is well under HSE06's with spin–orbit coupling, 0.72, which can make the spin splittings many times too large.", "Without the coupling, neither edge is a threefold level that lies clear of the other bands, so no split-off energy is given.", "Spins at the valence edge: the band's two branches lie 81 meV apart. The edge lies 0.080 Å⁻¹ from Γ, where time reversal makes them meet, and 45 meV higher than the band there. Near Γ they part by 2αk, with α of 2.24 eV Å roughly along [1 0 3], 0.32 along [0 1 0], and next to nothing at right angles to both. But the edge lies in a direction in which they part far less, so it has been moved by something else, and no linear coefficient describes it.", "Spins at the conduction edge: the band's two branches lie 33 meV apart. The edge lies 0.015 Å⁻¹ from Γ, where time reversal makes them meet, and 8.0 meV lower than the band there. Near Γ they part by 2αk, with a linear coefficient α of 1.24 eV Å roughly along [1 0 2], 0.35 along [1 0 −2], and 0.28 at right angles to both. The spins mix Rashba's pattern with a radial one. Their component along any one axis makes up at most 89% of their squared length, with each direction of k weighted by its splitting squared. By the same measure, Rashba's pattern makes up 71%."]}, "run_times": {"this_property": ["r²SCAN single point, 2 runs (8 atoms): 6 s (48 k-points) and 11 s (200 k-points) on 4 vCPUs.", "r²SCAN single point with band energies, 3 runs (8 atoms, 120 k-points): from 11 s (bands at 10 k-points) to 35 s (bands at 179 k-points) on 4 vCPUs (Intel Xeon), summing to 69 s.", "r²SCAN+SOC single point with band energies (8 atoms, 75 k-points, with a search for the band edges over many further k-points): 46 s on 16 vCPUs (AMD EPYC).", "Together these used 18 vCPU-minutes."]}}